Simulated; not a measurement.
{"formula": "BaSrIn4", "space_group": "P-6m2", "property": "optical response and colour of a metal", "method": {"name": "r²SCAN", "program": "dft", "known_error": "In our tests on 21 metals, its reflectance near 633 nm missed the measured one by 4 percentage points in the median, but by 19 to 28 in copper, TiN and AuAl₂, and in an earlier test by 38 in VN."}, "notes": ["The spectrum is that of independent particles, without local fields or spin–orbit coupling. The free electrons' damping isn't calculated, but taken as 0.1 eV. The transitions between bands are smeared by 0.1 eV, and their lifetimes, which would smooth peaks and dips, are left out.", "A reflectance is a flat surface's at normal incidence, and the colour is that of its mirror reflection in daylight. They and ε are means over polarisations. The film is free-standing and has that mean ε, and the sunlight is AM1.5G. The sphere is far smaller than the wavelength, and a value for a range is a mean over photon energy."], "caution": "Some of these results are doubtful; see the notes after them.", "values": {"unscreened_plasma_energy_of_free_electrons_eV": null, "polarisation_of_plasmon_and_onset": "none, as they are those of the mean ε", "lowest_plasmon_eV": null, "interband_onset_eV": null, "reflectance_percent": {"450 nm": 60, "550 nm": 65, "633 nm": 69, "650 nm": 70}, "permittivity_at_633_nm": {"ε1": -12, "ε2": 31}, "interband_ε2": {"0.5 eV": 6.3, "0.75 eV": 11, "1 eV": 23, "1.25 eV": 27, "1.5 eV": 53, "2 eV": 28, "3 eV": 12, "5 eV": 3.1}, "plasmonic_quality_−ε1/ε2_at_633_nm": 0.39, "colour_CIELAB": {"L*": 84, "a*": 0, "b*": 4, "C*": 4}, "sunlight_absorbed_by_an_opaque_piece_percent": 39, "daylight_through_a_10_nm_film_percent": 19, "width_of_hyperbolic_range_eV": 0.0, "absorption_of_a_small_sphere_in_water_um2_per_um3": {"400 to 700 nm": 16, "700 to 1350 nm": 1.9}, "mean_interband_ε2_from_800_to_2500_nm": 24}, "structure": {"cell": {"a": 5.115, "c": 8.347}, "sites": [["Ba", "1a", 0, 0, 0], ["Sr", "1b", 0, 0, 0.5], ["In", "2h", "1/3", "2/3", 0.2146], ["In", "2i", "2/3", "1/3", 0.3047]], "relaxed_in": "r²SCAN", "starting_structure": "a calculated one from the Open Quantum Materials Database"}, "ground_state": {"method": "r²SCAN", "program": "dft", "energy_above_hull_meV_per_atom": 9, "magnetic_order": "none"}, "notes_on_the_results": {"notes": ["In this method it is a semimetal, whose few free carriers depend on how the Fermi level is smeared. Their plasma energy comes out about 1.1 eV (1.3 across c and 0.8 along c), which is too rough to count as a value, and the plasmon gets none either.", "Up to 8 eV, the mean ε₂ of the transitions between bands has a local peak of 52 at 1.6 eV. It is already over 1 at 0.3 eV, the lowest energy that is looked at, so no onset is given.", "The absorption of a small sphere of it in water has no strong, clear peak between 0.5 and 5 eV, but rises to 164 μm² per μm³ by 5 eV. The sphere's plasmon needs ε₁ near −3.5 and a small ε₂.", "From 1.56 eV to 1.82 eV, ε₁ is negative for one polarisation and positive for another. But to count as hyperbolic it has to be larger in size than ε₂ in both, and no such range is 0.05 eV wide. Within that stretch it comes nearest at 1.67 eV, where ε is 19 + 48i across c and −22 + 56i along c."]}, "run_times": {"this_property": ["r²SCAN single point with independent-particle optics (6 atoms, 486 k-points, 99 bands, k·p interpolation between the k-points): 74 s on 4 vCPUs (AMD EPYC)."]}}